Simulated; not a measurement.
{"formula": "AgHg2GaSe4", "space_group": "I-42m", "property": "surface energy and work function", "of": {"face": "(0 0 1)", "termination": "half a plane of Hg, with 2 Se at 1.57 Å beneath it as cut"}, "method": {"name": "r²SCAN+rVV10 on a slab", "program": "dft", "known_error": "In our r²SCAN tests, work functions were 0.2 eV too low on average and up to 0.7 (37 faces of 16 crystals), and five elements' mean surface energies within 21% of measurement; compounds' are untested."}, "notes": ["The surface stress is rough: in our test on one face of a metal, it went from 0.8 to 1.9 N/m with the mesh and the thickness.", "The cut leaves half of one plane on each side, and a face that ends in a whole plane can have very different values.", "The cut breaks 10.9 Hg–Se (2.66 Å) bonds per nm², for the two new faces together.", "The slab is bare and stoichiometric. A learned potential (PET-OMat) chose its cut and starting positions, from which r²SCAN+rVV10 relaxed it. A reconstruction may have been missed, and no other thickness was tried.", "The values leave out spin–orbit coupling.", "The remaining notes are on the crystal's structure and ground state.", "r²SCAN+rVV10 puts Cu's and Ag's filled d levels too high, so such a compound's gap is typically 0.6 to 1.1 eV too narrow, and can close."], "caution": "Some of these results are doubtful; see the notes after them.", "structure": {"cell": {"a": 6.063, "c": 11.613}, "sites": [["Ag", "2a", 0, 0, 0], ["Hg", "4d", 0, 0.5, 0.25], ["Ga", "2b", 0, 0, 0.5], ["Se", "8i", 0.2346, 0.2346, 0.3849]], "relaxed_in": "r²SCAN+rVV10", "starting_structure": "a calculated one, made by putting other elements into a structure from the Materials Project or the Crystallography Open Database and relaxing it with the learned potential PET-OMat", "slab": {"atoms": 24, "thickness_A": 17.4, "surface_cell": {"a": 6.06, "b": 6.06, "gamma": 90.0}}}, "values": {"surface_energy_J_per_m2": 0.25, "work_function_eV": null, "tensile_surface_stress_averaged_over_directions_N_per_m": 0.4, "outer_atoms_move_out_from_slab_middle_A": {"Hg": -1.3}}, "ground_state": {"method": "r²SCAN+rVV10", "program": "dft", "energy_above_hull_meV_per_atom": 14, "magnetic_order": "none"}, "notes_on_the_results": {"notes": ["The crystal has next to no gap, but the slab has one of 0.95 eV, and its Fermi level is taken at the middle of that. So its levels are unreliable, and aren't given as values.", "Relaxing moves Hg atoms by up to 1.3 Å, so the values are of a face that has rearranged, and may no longer end as it was cut.", "The atoms of so soft a crystal can stay where the learned potential left them, with forces under the limit, so the outer atoms' moves are unsure."]}, "run_times": {"this_property": ["The learned potential PET-OMat, first guess at the structure, which DFT may not use (8 atoms): 11 s on 4 vCPUs (Intel Xeon).", "The learned potential PET-OMat, screening and relaxations of candidate slabs, 3 runs (at most 112 atoms): from 48 s (1 face) to 5.3 min (13 faces) on 16 vCPUs (AMD EPYC), summing to 7.5 min.", "r²SCAN+rVV10 relaxation in a fixed cell, 2 runs (cell with vacuum): 71 s (24 atoms, 36 k-points, 6 steps) and 7.5 min (48 atoms, 18 k-points, 12 steps) on 16 vCPUs.", "r²SCAN+rVV10 single point, 3 runs: from 62 s (24 atoms, 81 k-points, cell with vacuum) to 2.2 min (48 atoms, 45 k-points, cell with vacuum) on 16 vCPUs (AMD EPYC), summing to 4.8 min.", "r²SCAN+rVV10 single point (8 atoms, 972 k-points): 3.4 min on 4 vCPUs (Intel Xeon Platinum 8488C).", "r²SCAN+rVV10 single point with band energies (24 atoms, 81 k-points, bands at 16 k-points, cell with vacuum): 58 s on 16 vCPUs (AMD EPYC).", "r²SCAN+rVV10 relaxation in a fixed cell, 2 runs (24 atoms, 25 k-points, cell with vacuum): 50 s (5 steps) and 74 s (6 steps) on 16 vCPUs (AMD EPYC).", "r²SCAN+rVV10 single point, 3 runs: from 20 s (8 atoms, 1,024 k-points) to 83 s (24 atoms, 64 k-points, cell with vacuum) on 16 vCPUs (AMD EPYC), summing to 2.7 min.", "r²SCAN+rVV10 single point with band energies, 2 runs (24 atoms, 64 k-points, cell with vacuum): 69 s (bands at 13 k-points) and 2.0 min (bands at 20 k-points) on 16 vCPUs (AMD EPYC).", "Together these used 8.2 vCPU-hours.", "These runs were for 4 cuts of its faces together."]}}